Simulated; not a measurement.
{"formula": "AgHgRhCl6", "space_group": "P-31c", "property": "orbital make-up of the electronic states", "method": {"name": "r²SCAN, with Löwdin's projections of the states", "program": "our DFT code", "known_error": "In our tests on 61 crystals, our DFT code and VASP agreed within 0.05 eV on a centre and 1 point on a share nine times in ten, but another choice of orbitals often changes a share by 10 to 60% of itself, and typically moves a centre by 0.1 eV, or by 0.3 for an early metal's d and 0.7 for a metal's p."}, "notes": ["Our DFT code projects the states on free atoms' orbitals, made orthogonal by Löwdin's method, and our own script averages over energy, so counts and shares are approximate.", "A shell's centre is the mean energy of the middle 80% of its filled states, over all its element's atoms, and its marks are the means around their 10% and 90% points. Its count includes its share of the bonds, so a formally empty shell has one too.", "Energies are from the valence-band top, and states are counted down to −12 eV, or −17 for Hg 5d and Cl 3p. A shell may have gaps between its marks, so its centre is a mean and needn't be a level. Weight in a distant band can pull a mark far out, and the centre too.", "The shares of the highest filled and the lowest empty state are means over any states that are degenerate with them. Those within 0.3 eV can differ, since a flatter band nearby can outweigh that state.", "The rest of the states lies in shells that aren't named, such as most elements' outer s, or in no orbital, as between the atoms. Most metals' empty p shells aren't projected on, so their neighbours' counts and shares take in part of that weight.", "These states are calculated without spin–orbit coupling, which would split Hg 5d.", "The remaining notes are on the crystal's structure and ground state.", "r²SCAN puts Cu's and Ag's filled d levels too high, so such a compound's gap is typically 1 to 2 eV too narrow, and can close."], "values": {"filled_shells": {"Ag 4d": {"electrons_per_atom": 9.9, "centre_eV": -1.99, "lower_mark_eV": -3.4, "upper_mark_eV": -0.8}, "Hg 5d": {"electrons_per_atom": 10.0, "centre_eV": -5.79, "lower_mark_eV": -6.2, "upper_mark_eV": -3.6}, "Rh 4d": {"electrons_per_atom": 7.6, "centre_eV": -2.21, "lower_mark_eV": -4.8, "upper_mark_eV": -0.3}, "Cl 3p": {"electrons_per_atom": 5.4, "centre_eV": -2.8, "lower_mark_eV": -5.0, "upper_mark_eV": -0.8}}, "shares_within_0.3_eV_of_the_valence_band_top_percent": {"Cl 3p": 44, "Rh 4d": 40, "Ag 4d": 13, "Hg 5d": 1, "the rest": 1}, "shares_within_0.3_eV_of_the_conduction_band_bottom_percent": {"Rh 4d": 49, "Cl 3p": 38, "Ag 4d": 1, "the rest": 12}, "shares_of_the_highest_filled_state_percent": {"Cl 3p": 47, "Rh 4d": 28, "Ag 4d": 22, "Hg 5d": 2, "the rest": 1}, "shares_of_the_lowest_empty_state_percent": {"Rh 4d": 49, "Cl 3p": 34, "the rest": 17}}, "structure": {"cell": {"a": 6.521, "c": 11.444}, "sites": [["Ag", "2b", 0, 0, 0], ["Hg", "2c", "1/3", "2/3", 0.25], ["Rh", "2d", "2/3", "1/3", 0.25], ["Cl", "12i", 0.0392, 0.3728, 0.6309]], "relaxed_in": "r²SCAN", "starting_structure": "a calculated one from the Alexandria database"}, "ground_state": {"method": "r²SCAN", "program": "our DFT code", "energy_above_hull_meV_per_atom": 21, "magnetic_order": "none"}, "run_times": {"this_property": ["Our DFT code, r²SCAN single point with density of states (18 atoms, 75 k-points, 500-point k-mesh for the density of states): 35 s on 16 vCPUs (Intel Xeon)."]}}